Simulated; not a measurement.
{"formula": "Nb2AuGa", "space_group": "P4/mmm", "property": "Mössbauer parameters", "of": {"nucleus": "197Au"}, "method": {"name": "r²SCAN", "program": "dft", "known_error": "Those of linear gold(I) were 11 to 38% too small, and those of square-planar gold(III) up to 1.9 mm/s off, most of all where the measured one is near zero."}, "notes": ["Spin–orbit coupling is left out, which can move the gradients at and beside Au. In our tests it moved some heavy elements' by next to nothing, and Bi's in Bi₂Se₃ by over half.", "The line was fitted to shifts from −1.47 to +2.45 mm/s, so one outside that range may be further off."], "values": {"sites": {"Au": {"isomer_shift_mm_per_s": null, "quadrupole_splitting_mm_per_s": -2.74, "Vzz_1e21_V_per_m2": -25.8, "asymmetry": 0, "Vzz_axis": "along c"}}}, "structure": {"cell": {"a": 3.959, "c": 4.303}, "sites": [["Nb", "2e", 0, 0.5, 0.5], ["Au", "1a", 0, 0, 0], ["Ga", "1c", 0.5, 0.5, 0]], "relaxed_in": "r²SCAN", "starting_structure": "a calculated one from the Alexandria database"}, "ground_state": {"method": "r²SCAN", "program": "dft", "energy_above_hull_meV_per_atom": 74, "magnetic_order": "none"}, "notes_on_the_results": {"notes": ["The parameters are for atoms at rest. Velocities are for the γ ray of 77.3 keV. The splitting has the sign of eQVzz, for the ground level's tabulated quadrupole moment Q of +547 mb (Stone, IAEA, INDC(NDS)-0833, 2021).", "At Au the isomer shift comes out as +3.94 mm/s.", "By Löwdin's projections in the DFT code, Au's d orbitals hold 9.46 electrons, and dxy + dx²−y² − (dxz + dyz)/2 − dz² is +0.03, with z along the axis of Vzz. These counts move charge from anions to cations, so they compare only between sites with like neighbours, and to about 0.03 electron. A positive imbalance makes Vzz more positive, but uneven p orbitals, which aren't counted, often outweigh it.", "The isomer shift is against a source in Pt, from the density at the nucleus by a straight line that is fitted to the measured shifts of 12 sites. It misses those by nearly a fifth of their range, so the shift isn't given as a value."]}, "run_times": {"this_property": ["r²SCAN single point with electric field gradients (4 atoms, 14,112 k-points): 4.6 min on 4 vCPUs (Intel Xeon).", "r²SCAN single point with electric field gradients on a coarser k-mesh as a check (4 atoms, 5,850 k-points): 79 s on 4 vCPUs (Intel Xeon).", "r²SCAN single point (4 atoms, 3,136 k-points): 19 s on 4 vCPUs (AMD EPYC).", "Together these used 25 vCPU-minutes."]}}